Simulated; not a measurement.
{"film": "ZrAl3", "face": "D0₂₃-ZrAl₃(110)", "precursor": "ZrF4", "co_reactants": ["Al(CH3)3", "H2"], "about": "A calculated cycle of thermal atomic layer deposition (ALD), in growth on one face of the film itself, so it says nothing of nucleation on another material. Its values are calculated, and use a measurement only where they say so. The precursor and the process may never have been tried, and volatility wasn't calculated. * marks an adsorbed species, (g) a gas and (s) a solid. Formulas show which atoms are joined, and no multiple bonds.", "caveat": "In rev-vdW-DF2's tests of this slab with Cl, CO and an adatom, a finer k-mesh than the energies' moved an energy of adsorption by up to 0.03 eV (1.9%), a wider cell (where the site was the same) by 0.01 eV (0.7%), and more held layers by 0.05 eV (3.6%), where the percentages are of those energies' mean size. The film is taken to be this form of the crystal, though it may grow in another, or be amorphous.", "series": ["Thermal ALD on D0₂₃-ZrAl₃(110) with Al(CH3)3 and then H2, in which the metal's precursor changes", "Thermal ALD on D0₂₃-ZrAl₃(110) from ZrF4, in which the co-reactant changes", "Thermal ALD from ZrF4 and Al(CH3)3 and then H2, in which the film or its face changes"], "conditions": "Single ZrF4 units are in equilibrium with larger molecules, which are taken to land as such units with no barrier. Single Al(CH3)3 units are in equilibrium with larger molecules, which are taken to land as such units with no barrier.", "method": {"slab": "The slab was cut from the crystal at rev-vdW-DF2's lattice (a = 4.007, c = 17.296 Å), and is 8.6 Å thick, with its lowest 57% of atoms held and Al outermost. In rev-vdW-DF2 it had the lowest surface energy of 26 endings of 5 low-index faces that aren't polar, each in its smallest cell, at chemical potentials midway between those of the film's equilibria with its two neighbouring solids.", "dft": "Plane-wave PAW DFT in our DFT code. Each adsorbed fragment and each step was calculated alone on a slab about 11 to 14 Å wide. Learned potentials proposed poses and paths, and rev-vdW-DF2 gave the structures and the adsorbates' harmonic vibrations. r²SCAN+rVV10, optB88-vdW and RPBE are single points on those. optB88-vdW is close kin to rev-vdW-DF2, so their agreement shows little. RPBE has no dispersion, and can leave a molecule unbound on those structures, which acts as a false barrier to its landing, so its kinetics means little for bulky precursors.", "network": "The steps were listed by rule: the loss of each ligand, the scissions of small fragments, chosen transfers of H and of ligands, and the ways to volatile products. A step outside that list may be faster. A metal complex or silane that any of our cycles doses is taken only in the pose in which it lands, even where a step makes it on the face. Some have a form that is lower by 0.2 to about 2 eV, so such a step can be far too slow. No step here joins C* to C2*, which can matter. The co-reactant by itself runs on all this cycle's steps, which depend on the precursor's ligands, so its own deposit, and whether growth counts as self-limited, can differ greatly between cycles on one face.", "rates": "Harmonic transition-state theory, on the adsorbates' own modes less a saddle's lowest, with those under 50 cm⁻¹ raised to that, and ideal gases with their full entropy. There's no tunnelling, and equivalent paths count once. Diffusion and a molecule's landing in its adsorbed state are assumed to have no barrier. An atom joins or leaves a solid, with no barrier, as a bare adatom. On a flat face a lone one usually lies well above the solid, so the last ligand may leave more easily at a real step or island. A metal atom can also do so with one of the face's O, as at a kink, and in a further run with one halogen. Either can give etching, which may or may not be real. Where DFT's layers of a compound film's own elements, or of Al or Zn, gather into islands, atoms also pass straight between those and the solids, which can speed etching as well as growth, though a step's values are a lone adatom's. Other atoms first have to leave theirs.", "simulation": "Our own mean-field rate equations, with 15 sites a nm² and nothing fitted to measurements, ran from the clean face for up to 100 cycles. Residues can go on building up for thousands, so even a growth that isn't marked as still changing may later fall, or stop. By-products never return, one with a metal, Si or B but no C or H leaves no faster than its vapour pressure in that functional allows (where it isn't also a reactant, and the calculated solids and 100 Pa of O2 can make it up; RPBE's is often many powers of ten above the others', and can give false etching), and the face keeps its structure. In a cycle, residues stay on top and block the face, and a solid that their chemical potentials favour is only noted. The precursor was also run by itself, on the steps that all its cycles on this face share, and once more with its metal's carbides, nitrides, oxides and phosphides free to grow and one atomic layer of the film within reach. Any carbon of its own can also become graphite, with no barrier, in a third such run, and in no other. In those three its own O, and its N except on a nitride, are crowded as its other fragments are. No other solid has a surface of its own, so the model can miss the growth of an oxide that ends a real window. The cycles ended sooner only where they repeated exactly, or were very slow to integrate. Any others are marked as still changing if their deposit varied by over 5% plus 0.005 atoms a nm² in the last 30, unless they swing. A swing's mean can depend on the time steps. The metal and each calculated compound of the film's two elements can grow, with no barrier to nucleation or to mixing, though a bare metal atom reaches a compound only through its pure solid, and one atomic layer of the earlier film can react in each cycle, or in the whole of a reactant's run by itself. Many windows rest on that depth. Bare foreign adatoms that are under 1e-20 a site name no solid, unless the face also holds islands of them, or bare carbon chains.", "crowding": "A fragment's binding weakens as in DFT's layers of it, or of one with the same two or more atoms other than H, and steeply beyond the densest, which a small cell can make too sharp for a large ligand. Any other, and NH3, is raised by the layer's spreading pressure times its van der Waals footprint, and if it's volatile by at most its binding. Any attraction in DFT's layers is left out, unless single atoms gather into islands. A gas with a calculated vapour pressure counts as volatile above 1e-4 Pa, a sharp switch that can itself start or stop the growth. Only this cycle's own layers lend their curves, so another cycle on this face may crowd the same fragment differently. A molecule that may lie on top of the layer takes almost no room, so one that evaporates slowly can pile up past a layer. A metal complex's saddle is raised as its reactants are, and any other by the mean of its two sides. There are no hydrogen bonds between unlike species, so NH3 and H2O are hindered too much. In 5678 of our rev-vdW-DF2 calculations of a fragment or a saddle in a layer of another, made after this rule was chosen, the mean rise was 0.52 eV, and 0.80 eV by this rule, whose mean error was 0.50 eV (77% of the rises' mean size). 40% of those layers were of O, CO, Cl or F, and 75% on pure metals. A full layer can jam, since a step's products need their whole size in it, which can give a false lack of growth. Growth can be very sensitive to those sizes: making one residue 7% smaller cut one cycle's a hundredfold, and giving fragments that differ only in H their own sizes, in place of one, moved some onsets by over 200 K, in several functionals alike. The model also assumes that H crowds only H, that bare metal atoms crowd only each other, that a co-reactant's own O, N, halogen, Si, B, Al or Zn species crowd only each other (but for O beside a halide or oxide precursor), and that all the rest crowd each other. In DFT's layers those groups do crowd each other. The assumption stands in for a real layer's defects and for reactions on top of it, so the groups' amounts can add up to more than a real face holds. One further run has a single group."}, "checks_against_measurements": ["This model missed our pass mark against published processes (70% of each outcome right, and temperatures within 50 K, better than guessing their median and 75% in order). So did an earlier version, whose cases guided its changes. It ran at its own doses, on flat faces, and is fitted to no case, but wasn't built blind to any. Growth counted, self-limited or not, at any temperature that the paper tried, unless one foreign solid stayed favoured. The figures are rev-vdW-DF2's. Its new cases are too few for a pass. Of 6 processes that grew the metal, it grew it in 3, but all of those are just old cases with one more dose. In 6 that grew an oxide or a nitride, it grew no metal, but nothing else either. For 7 precursors, its temperatures of decomposition were a mean 219 K from the published ones (42% of the absolute temperature; +162 K with its sign), or 120 K (23%; +40 K) if their carbon can become graphite, against 85 K for guessing their median. Many of the published ones are only upper bounds, and one is disputed. On the old cases, which are no test of the changes, it grew the metal in 19 of the 24 that did (RPBE in 4, and rev-vdW-DF2 in 2 if every adsorbate crowds every other), and wrongly in 3 of the 11 that didn't. It was off by 78 K (16%; +58 K) in 18 lowest reported temperatures of growth, against 47 K for guessing, and by 267 K (50%; +255 K) in 8 of decomposition, or 126 K (24%; +37 K) with graphite, against 86 K. Temperatures outside 50 to 650 °C count as those ends, and without graphite 9 of the 15 precursors didn't decompose below 650 °C. Most of the processes that grew the metal burn the ligands of Ru, Rh or Ir, and none confirms the model's growth from a chloride, or of a silicide or an aluminide.", "The model also missed our pass mark on published processes for Co, Cu, Ni, Pt, W and four nitrides, with no silicide or aluminide among them. They were listed beforehand, but the model was then changed after runs on closely related cycles, and a few weren't calculated. In rev-vdW-DF2 it grew the metal in 13 of 15 that did (7 if every adsorbate crowds every other, and 4 in RPBE), though two of those were only a Cu precursor's own decomposition. The count stayed at 13 until more of nitrogen's steps were added, which made it 14, but that came after these results had been seen, so the gain is no test. It grew the metal in just 2 of 12 more that had been set aside as poorer tests. It grew a conducting nitride in 2 of 10 that did, and only from 450 °C. Of 28 that gave an oxide, another nitride or nothing, it wrongly grew the conductor in 11 (4 with that crowding), and nothing in 14. With O₂ or O₃ as the only co-reactant, all 12 processes of Co, Cu, Ni and W really gave oxides, but it gave the metal in 7. It was off by a mean 122 K (23% of the absolute temperature; +89 K with its sign) in 11 lowest reported temperatures of growth, most of all on the nitrides, against 79 K for guessing their median. In 11 temperatures of decomposition, many only bounds and none on Cu or Ni, it was off by 264 K (51%; +264 K), or 135 K (26%; +84 K) with graphite, against 66 K. Those figures count as 650 °C the 2 that didn't grow below that, and the 7 that didn't decompose (1 with graphite).", "Against the tabulated enthalpies of 26 whole reactions of 12 precursors (halides, carbonyls and RuO₄), for each molecule of precursor, the mean absolute error was 1.57 eV (47% of the mean size) in rev-vdW-DF2, 1.59 (47%) in r²SCAN+rVV10, 1.94 (57%) in optB88-vdW and 1.76 (52%) in RPBE. Every one was too far uphill in every method, so the methods' spread doesn't show this error. VASP repeated three of them in all but RPBE, and was a further 0.05 to 0.36 eV uphill (2% to 13% of the error). In rev-vdW-DF2, 93 differences between them of over 0.3 eV (5.1 on average) were 15% off, and 95% had the right sign. So rev-vdW-DF2 missed our pass mark (0.5 eV and 15%). For 3 that burn two precursors' ligands, the mean absolute error was 5.53 eV (8.9% of the mean size) in rev-vdW-DF2, 4.46 (7.1%) in r²SCAN+rVV10, 5.67 (9.1%) in optB88-vdW and 4.88 (7.8%) in RPBE. So rev-vdW-DF2 missed our pass mark (the same).", "Against 15 barriers of small molecules on Ru, Rh, Ir and NiAl, derived from measurements (three are those of functionals that match molecular beams, one of them RPBE), the mean absolute error was 0.41 eV (46% of the mean size) in rev-vdW-DF2, 0.50 (55%) in r²SCAN+rVV10, 0.35 (39%) in optB88-vdW and 0.16 (18%) in RPBE. On average rev-vdW-DF2 put the 7 from the gas 0.56 eV (77%) too low, the 5 splittings on the surface 0.29 eV (31%) too low and the 3 recombinations 0.28 eV (22%) too high. In rev-vdW-DF2, 29 differences between them of over 0.2 eV (0.87 on average) were 58% off, and 86% had the right sign. So rev-vdW-DF2 missed our pass mark (0.2 eV and 25%, with differences under 50% off and 85% right in sign). RPBE met it. Trends between faces are barely tested. No measured case had a halogen, a precursor or a large ligand, or was on Mo or a silicide.", "Against 9 binding energies of H, O and small molecules on Ru, Rh and Ir, derived from measurements, the mean absolute error was 0.33 eV (29% of the mean size) in rev-vdW-DF2, 0.49 (43%) in r²SCAN+rVV10, 0.33 (29%) in optB88-vdW and 0.29 (25%) in RPBE. In rev-vdW-DF2, all of them were too strong. RPBE's error is mostly that of NH₃ and two alkanes, which it binds too weakly or not at all. So rev-vdW-DF2 missed our pass mark (0.2 eV and 25%, with differences under 50% off and 85% right in sign). Trends between faces are barely tested. No measured case had a halogen, a precursor or a large ligand, or was on Mo or a compound."], "this_network": {"fragments": 47, "steps": {"with a saddle": 72, "with no saddle on their lowest proposed path": 2, "dropped, since a fragment of theirs falls apart by itself": 1}, "layers": 11}, "how_steps_are_given": "All are for the bare face, and count from reactants that lie apart, so crowding changes them. A rate is the constant times each reactant's coverage, and a landing's is for one site at its dose's pressure. The lists of fastest steps rank only scissions, chosen transfers and desorption, and not additions or most other reverse steps, which may be faster.", "cycle": {"simulation": "rev-vdW-DF2's at 375 °C", "outcome": "self-limited growth, with solid C favoured", "its last cycle's balance for each Zr atom, to two figures, without traces but with side reactions, which an endless supply of gas can make huge": "430 Al(CH3)3(g) + ZrF4(g) → 0.99 ZrAl3(s) + 0.29 Al(CH3)2F(g) + 420 AlH(CH3)2(g) + 3.6 AlF(g) + 2.5 C2H4(g) + 210 C2H2(g) + 210 H2(g) + 18 CH3(g) + 2.2 CH4(g)", "route": "One closed route along that cycle's net flows, for one unit of ZrAl3. Others run beside it, so its net reaction needn't be the balance. By rev-vdW-DF2's free energies, about 1e-4 Pa of each by-product would stop it, and the model lets none build up. On balance this route takes up no H2.", "net": {"reaction": "7 Al(CH3)3(g) + ZrF4(g) → ZrAl3(s) + 4 AlF(g) + 21 CH3(g)", "electronic energy, and free energy at 200, 300 and 400 °C with each gas at 1 bar, in eV": {"rev-vdW-DF2": [42.21, 29.49, 27.23, 25.01], "r²SCAN+rVV10": [40.29, 27.57, 25.31, 23.08], "optB88-vdW": [42.0, 29.27, 27.02, 24.79], "RPBE": [39.85, 27.13, 24.87, 22.65]}}, "doses": [{"dose": "ZrF4", "sum": "ZrF4(g) + 6 Al* → ZrAl2(s) + 4 AlF(g)", "steps": [{"step": "ZrF4(g) → ZrF4*", "rev-vdW-DF2": [-2.19, 0.0, 3.8, 3.8, 3.7], "r²SCAN+rVV10": [-2.58, 0.0, 3.5, 3.7, 3.7], "optB88-vdW": [-2.27, 0.0, 3.8, 3.8, 3.7], "RPBE": [-1.07, 0.0, 3.8, 3.8, 3.7]}, {"step": "ZrF4* → ZrF3* + F*", "rev-vdW-DF2": [0.73, 1.06, 2.7, 4.7, 6.1], "r²SCAN+rVV10": [0.76, 1.22, 1.0, 3.3, 4.9], "optB88-vdW": [0.75, 1.09, 2.4, 4.4, 5.8], "RPBE": [0.52, 0.83, 5.1, 6.7, 7.8], "bonds_at_the_saddle": "Zr–F 3.35 Å", "log10_prefactor": 14.0}, {"step": "ZrF3* → ZrF2* + F*", "rev-vdW-DF2": [-0.03, 0.7, 5.7, 7.0, 8.0], "r²SCAN+rVV10": [0.0, 0.81, 4.6, 6.1, 7.2], "optB88-vdW": [0.0, 0.69, 5.8, 7.1, 8.0], "RPBE": [-0.06, 0.63, 6.5, 7.7, 8.5], "bonds_at_the_saddle": "Zr–F 3.90 Å", "log10_prefactor": 13.2}, {"step": "ZrF2* → ZrF* + F*", "rev-vdW-DF2": [0.15, 0.91, 3.3, 5.0, 6.2], "r²SCAN+rVV10": [0.18, 1.05, 1.9, 3.8, 5.2], "optB88-vdW": [0.15, 0.88, 3.7, 5.3, 6.4], "RPBE": [0.12, 0.82, 4.3, 5.8, 6.9], "bonds_at_the_saddle": "Zr–F 3.91 Å", "log10_prefactor": 13.0}, {"step": "ZrF* → Zr* + F*", "rev-vdW-DF2": [0.7, 1.42, -2.9, -0.3, 1.6], "r²SCAN+rVV10": [0.66, 1.47, -3.5, -0.7, 1.2], "optB88-vdW": [0.7, 1.38, -2.5, 0.0, 1.8], "RPBE": [0.84, 1.51, -3.9, -1.1, 0.9], "bonds_at_the_saddle": "Zr–F 4.03 Å", "log10_prefactor": 12.2}, {"step": "Al* + F* → AlF*", "times": "4", "rev-vdW-DF2": [0.29, 0.55, 7.1, 8.1, 8.8], "r²SCAN+rVV10": [0.26, 0.7, 5.6, 6.8, 7.8], "optB88-vdW": [0.28, 0.52, 7.5, 8.4, 9.1], "RPBE": [0.17, 0.51, 7.6, 8.5, 9.2], "bonds_at_the_saddle": "Al–F 2.50 Å", "log10_prefactor": 13.0}, {"step": "AlF* → AlF(g)", "times": "4", "rev-vdW-DF2": [1.65, 1.65, -1.4, 1.5, 3.5], "r²SCAN+rVV10": [2.15, 2.15, -6.7, -2.9, -0.2], "optB88-vdW": [1.55, 1.55, -0.3, 2.4, 4.3], "RPBE": [1.51, 1.51, 0.1, 2.8, 4.6], "log10_prefactor": 16.0}, {"step": "Zr* → Zr(s)", "reaction_energy_eV": {"rev-vdW-DF2": -0.55, "r²SCAN+rVV10": -0.43, "optB88-vdW": -0.56, "RPBE": -0.34}}, {"step": "1/2 Zr(s) + Al* → 1/2 ZrAl2(s)", "times": "2", "reaction_energy_eV": {"rev-vdW-DF2": -0.83, "r²SCAN+rVV10": -0.98, "optB88-vdW": -0.8, "RPBE": -0.8}}]}, {"dose": "Al(CH3)3", "sum": "ZrAl2(s) + 7 Al(CH3)3(g) → ZrAl3(s) + 6 Al* + 21 CH3(g)", "steps": [{"step": "Al(CH3)3(g) → Al(CH3)3*", "times": "7", "rev-vdW-DF2": [-1.23, 0.0, 5.0, 4.9, 4.9], "r²SCAN+rVV10": [-1.44, 0.0, 5.0, 4.9, 4.9], "optB88-vdW": [-1.17, 0.0, 5.0, 4.9, 4.9], "RPBE": [-0.35, 0.0, 2.8, 2.4, 2.1]}, {"step": "Al(CH3)3* → Al(CH3)2* + CH3*, with no saddle by assumption", "times": "7", "note": "Many starts of Al(CH3)3* fell apart as they relaxed on the learned potential PET-MAD, so the simulation lets it split and rejoin with no saddle, beside any path that has one. DFT didn't test that.", "reaction_energy_eV": {"rev-vdW-DF2": 0.03, "r²SCAN+rVV10": 0.13, "optB88-vdW": 0.02, "RPBE": -0.11}}, {"step": "Al(CH3)2* → Al(CH3)* + CH3*", "times": "7", "rev-vdW-DF2": [-0.11, 0.01, 12.6, 12.7, 12.7], "r²SCAN+rVV10": [-0.11, 0.04, 12.3, 12.4, 12.4], "optB88-vdW": [-0.12, 0.0, 12.7, 12.7, 12.7], "RPBE": [-0.23, 0.0, 12.7, 12.7, 12.7], "bonds_at_the_saddle": "Al–C 2.52 Å", "log10_prefactor": 12.7}, {"step": "Al(CH3)* → Al* + CH3*", "times": "7", "rev-vdW-DF2": [0.13, 0.81, 3.8, 5.2, 6.2], "r²SCAN+rVV10": [0.23, 0.9, 2.8, 4.4, 5.5], "optB88-vdW": [0.11, 0.82, 3.6, 5.1, 6.1], "RPBE": [0.17, 0.91, 2.7, 4.3, 5.5], "bonds_at_the_saddle": "Al–C 2.36 Å", "log10_prefactor": 12.3}, {"step": "ZrAl2(s) + Al* → ZrAl3(s)", "reaction_energy_eV": {"rev-vdW-DF2": -0.38, "r²SCAN+rVV10": -0.33, "optB88-vdW": -0.37, "RPBE": -0.32}}, {"step": "CH3* → CH3(g)", "times": "21", "rev-vdW-DF2": [2.19, 2.19, -6.6, -2.8, -0.2], "r²SCAN+rVV10": [2.03, 2.03, -5.0, -1.5, 1.0], "optB88-vdW": [2.19, 2.19, -6.7, -2.8, -0.2], "RPBE": [1.84, 1.84, -3.0, 0.2, 2.4], "log10_prefactor": 16.4}]}]}, "competing_reactions": {"fastest_steps_of_each_reactant_and_ligand": {"ZrF4*": [{"step": "ZrF4* + Al(CH3)2* → Al(CH3)2F* + ZrF3*", "rev-vdW-DF2": [0.46, 0.66, 5.9, 7.2, 8.0], "r²SCAN+rVV10": [0.43, 0.74, 5.1, 6.5, 7.5], "optB88-vdW": [0.44, 0.62, 6.4, 7.5, 8.3], "RPBE": [0.29, 0.6, 6.6, 7.7, 8.5], "bonds_at_the_saddle": "Zr–F 3.20 Å, Al–F 1.93 Å", "log10_prefactor": 13.0}, {"step": "ZrF4* → ZrF3* + F*", "values": "as above"}, {"step": "ZrF4* + Al* → ZrF3* + AlF*", "note": "Its top is the highest of several saddles.", "rev-vdW-DF2": [1.01, 1.27, -0.6, 1.7, 3.4], "r²SCAN+rVV10": [1.02, 1.37, -1.7, 0.9, 2.7], "optB88-vdW": [1.03, 1.26, -0.5, 1.8, 3.5], "RPBE": [0.69, 1.25, -0.4, 1.9, 3.6], "bonds_at_the_saddle": "Zr–F 3.41 Å, F–Al 1.69 Å", "log10_prefactor": 12.9}, {"step": "ZrF4* → ZrF4(g)", "rev-vdW-DF2": [2.19, 2.19, -4.8, -0.9, 1.8], "r²SCAN+rVV10": [2.58, 2.58, -9.0, -4.4, -1.2], "optB88-vdW": [2.27, 2.27, -5.7, -1.7, 1.1], "RPBE": [1.07, 1.07, 7.1, 8.9, 10.2], "log10_prefactor": 18.3}], "Al(CH3)3*": [{"step": "Al(CH3)3* → Al(CH3)2* + CH3*", "note": "In DFT further bonds parted beyond its top.", "rev-vdW-DF2": [0.03, 0.03, 12.6, 12.6, 12.7], "r²SCAN+rVV10": [0.13, 0.13, 12.4, 12.4, 12.5], "optB88-vdW": [0.02, 0.02, 12.6, 12.6, 12.7], "RPBE": [-0.11, 0.01, 12.7, 12.7, 12.7], "bonds_at_the_saddle": "Al–C 2.56 Å", "log10_prefactor": 12.9}, {"step": "Al(CH3)3* → Al(CH3)3(g)", "rev-vdW-DF2": [1.23, 1.23, 5.9, 8.0, 9.4], "r²SCAN+rVV10": [1.44, 1.44, 3.6, 6.1, 7.8], "optB88-vdW": [1.17, 1.17, 6.4, 8.4, 9.8], "RPBE": [0.35, 0.35, 13.0, 13.1, 13.1], "log10_prefactor": 18.8}, {"step": "Al(CH3)3* + ZrF4* → Al(CH3)3F* + ZrF3*", "rev-vdW-DF2": [0.99, 1.53, -2.6, 0.3, 2.3], "r²SCAN+rVV10": [1.08, 1.63, -3.7, -0.6, 1.5], "optB88-vdW": [0.87, 1.42, -1.4, 1.3, 3.1], "RPBE": [0.64, 1.38, -1.0, 1.6, 3.4], "bonds_at_the_saddle": "Zr–F 2.19 Å, Al–F 2.66 Å", "log10_prefactor": 13.7}], "H2*": [{"step": "H2* → H2(g)", "rev-vdW-DF2": [0.06, 0.06, 11.4, 11.4, 11.3], "r²SCAN+rVV10": [0.05, 0.05, 11.5, 11.4, 11.4], "optB88-vdW": [0.07, 0.07, 11.3, 11.3, 11.2], "RPBE": [-0.01, 0.0, 12.1, 11.9, 11.8], "log10_prefactor": 11.9}, {"step": "H2* → 2 H*", "note": "Its top is the highest of several saddles.", "rev-vdW-DF2": [-0.5, 0.49, 5.4, 6.1, 6.6], "r²SCAN+rVV10": [-0.6, 0.51, 5.2, 6.0, 6.5], "optB88-vdW": [-0.48, 0.59, 4.4, 5.3, 5.9], "RPBE": [-0.38, 0.65, 3.7, 4.7, 5.4], "bonds_at_the_saddle": "H–H 1.08 Å", "log10_prefactor": 10.4}, {"step": "H2* + F* → HF* + H*", "note": "Its lowest proposed path had no saddle. Any further barrier is the height of a pose on that path over the lowest one.", "rev-vdW-DF2": [1.38, 1.52, -5.4, -2.5, -0.5], "r²SCAN+rVV10": [1.42, 1.57, -6.0, -3.0, -0.8], "optB88-vdW": [1.49, 1.63, -6.6, -3.5, -1.3], "RPBE": [1.34, 1.53, -5.5, -2.6, -0.5], "log10_prefactor": 10.9}], "CH3*": [{"step": "CH3* → CH2* + H*", "rev-vdW-DF2": [-0.19, 1.27, -0.1, 2.0, 3.5], "r²SCAN+rVV10": [-0.21, 1.28, -0.2, 1.9, 3.4], "optB88-vdW": [-0.19, 1.35, -0.9, 1.3, 2.9], "RPBE": [-0.04, 1.44, -1.8, 0.6, 2.3], "bonds_at_the_saddle": "C–H 1.62 Å", "log10_prefactor": 13.2}, {"step": "CH3* → CH3(g)", "values": "as above"}]}, "the_precursor_alone": {"gases_given_off_less_taken_up_per_nm2": {"AlF(g)": 2.2, "ZrF4(g)": -0.69, "AlF3(g)": 0.093}, "left_on_each_nm2": {"F*": 0.26}, "one_of_its_routes": "6 ZrAl3(s) + ZrF4(g) → 7 ZrAl2(s) + 4 AlF(g)", "steps": [{"step": "ZrF4(g) → ZrF4*", "values": "as above"}, {"step": "ZrF4* → ZrF3* + F*", "values": "as above"}, {"step": "ZrF3* → ZrF2* + F*", "values": "as above"}, {"step": "ZrF2* → ZrF* + F*", "values": "as above"}, {"step": "ZrF* → Zr* + F*", "values": "as above"}, {"step": "Zr* → Zr(s)", "values": "as above"}, {"step": "ZrAl3(s) → ZrAl2(s) + Al*", "times": "6", "reaction_energy_eV": {"rev-vdW-DF2": 0.38, "r²SCAN+rVV10": 0.33, "optB88-vdW": 0.37, "RPBE": 0.32}}, {"step": "1/2 Zr(s) + Al* → 1/2 ZrAl2(s)", "times": "2", "values": "as above"}, {"step": "Al* + F* → AlF*", "times": "4", "values": "as above"}, {"step": "AlF* → AlF(g)", "times": "4", "values": "as above"}]}, "by_thermodynamics": {"ZrF4": {"reaction": "10/3 ZrAl3(s) + ZrF4(g) → 13/3 ZrAl2(s) + 4/3 AlF3(s)", "electronic energy, and free energy at 200, 300 and 400 °C with each gas at 1 bar, in eV": {"rev-vdW-DF2": [-2.76, -1.52, -1.28, -1.04], "r²SCAN+rVV10": [-3.92, -2.67, -2.43, -2.2], "optB88-vdW": [-3.13, -1.89, -1.65, -1.41], "RPBE": [-1.26, -0.02, 0.22, 0.46]}}, "Al(CH3)3": {"reaction": "9/13 ZrAl3(s) + Al(CH3)3(g) → 10/13 Al4C3(s) + 9/13 ZrC(s) + 9/2 H2(g)", "electronic energy, and free energy at 200, 300 and 400 °C with each gas at 1 bar, in eV": {"rev-vdW-DF2": [0.05, -2.14, -2.42, -2.72], "r²SCAN+rVV10": [0.12, -2.06, -2.35, -2.65], "optB88-vdW": [-0.24, -2.43, -2.71, -3.01], "RPBE": [1.48, -0.71, -0.99, -1.29]}}, "H2": "none"}, "decomposition_in_the_gas": {"method": "Single points in Gaussian bases in our DFT code, on PBE0-D3(BJ) structures, for the single steps that a search with the learned potential OrbMol-v2 found likeliest. Saddles have transition-state theory's rates, and bonds that break without one a ceiling, from rejoining at every collision. Surfaces, chains and routes of several steps aren't counted, and can be far faster. Against 5 measured rates of silanes' and aluminium alkyls' eliminations at high pressure, the rates were off by a mean factor of 18.1 in ωB97M-V, 19.8 in PBE0-D3(BJ) and 86.0 in r²SCAN-D4. So ωB97M-V missed our pass mark (tenfold, with differences under 50% off and 85% right in sign). No transition metal's rate was checked, nor the slowing at low pressure. These rates aren't in the simulation.", "ZrF4": {"fastest_at_400_°C": "ZrF4 → ZrF3 + F", "doubts": ["Some of these results are doubtful; see the notes after them."], "log10 of a ceiling on the calculated channels' forward rate per second at 200, 300 and 400 °C": {"ωB97M-V": [-54.4, -41.9, -33.3], "PBE0-D3(BJ)": [-52.9, -40.7, -32.3], "r²SCAN-D4": [-54.2, -41.8, -33.2], "ωB97M(2)": [-54.0, -41.6, -33.0], "CCSD(T)": [-54.4, -41.8, -33.2]}, "notes_on_the_results": {"doubts": ["The splitting of Zr2F8 isn't counted as decomposition. The total lacks their reactions with each other, and the oligomers' own channels."]}}, "Al(CH3)3": {"fastest_at_400_°C": "Al(CH3)3 → Al(CH3)2 + CH3", "log10 of a ceiling on the calculated channels' forward rate per second at 200, 300 and 400 °C": {"ωB97M-V": [-21.6, -14.8, -9.9], "PBE0-D3(BJ)": [-18.9, -12.6, -8.1], "r²SCAN-D4": [-17.6, -11.4, -7.1], "ωB97M(2)": [-21.1, -14.3, -9.6], "CCSD(T)": [-20.3, -13.7, -9.0]}}, "H2": {"fastest_at_400_°C": "H2 → 2 H", "log10 of a ceiling on the calculated channels' forward rate per second at 200, 300 and 400 °C": {"ωB97M-V": [-39.8, -31.6, -25.8], "PBE0-D3(BJ)": [-38.0, -30.1, -24.5], "r²SCAN-D4": [-39.4, -31.3, -25.6], "ωB97M(2)": [-39.8, -31.6, -25.8], "CCSD(T)": [-40.2, -31.9, -26.1]}}}}, "simulated_growth": {"about": "Simulated every 25 °C. Growth is the metal's atoms a nm² in the last cycle, and counts from 0.15. That deposit may then still be changing, by tenfold or more. What one reactant deposits otherwise is named at about that share, and etching is a net loss of the metal. Such rates assume an endless supply of gas. Self-limited growth needn't be saturated, since the cycle may clear the residues that stop a reactant by itself. A window is where growth is self-limited, the metal's share of the deposit is within 9 at.% of the film's, the precursor doesn't go on depositing with its residues, and no foreign solid is named. One is named only if it's favoured at the end of every dose (in unlimited growth, of the precursor's), among the elements and the incomplete set of compounds, nearly all binary, that were calculated. The face also has to hold over one atom a nm² of each of its foreign elements, even if only in whole ligands, so a solid may be favoured within a window too. Of several, the one that gains most for each of its atoms is named, though another may be more stable. All four functionals put every checked deposition from a halide, a carbonyl or RuO4 too far uphill, by about half of its enthalpy's mean size, so a lack of growth, or etching, may be false even where they agree.", "doubt": "That rate is an upper bound, and the pressure can be several powers of ten off, so any etching, onset or end of growth there is unsure. In rev-vdW-DF2 ZrF4's dose is over 10,000 times its vapour pressure at 50 to 225 °C, so it would probably just condense there. The model doesn't let it, so any growth there may be false.", "rev-vdW-DF2": {"Zr in a cycle": [0, 0, 0, 0.029, 0.061, 0.33, 1.2], "Al in a cycle": [0, 0, 0.0056, 0.063, 0.18, 0.97, 3.6], "Zr from the precursor alone": [0, 0, 0, 0, 0, 0, 0], "still_changing_in_the_last_cycle": "200 °C", "where_the_film_loses_almost_only_Al,_which_can't_last": "125 °C", "at_300_°C_where_the_cycles_give_no_growth": {"left_on_each_nm2": {"C2H2*": 3.4, "C*": 0.92, "Al*": 0.84, "C2*": 0.75}, "most_limiting_step": "ZrF* → Zr* + F*, in the dose and purge of ZrF4. Its barrier on the bare face is 1.42 eV. Made ten times faster both ways, it raises the growth a few cycles later from 0.061 to 0.16, the most of 23 tried that pile up no residue. It makes a bare adatom, which real growth may not need."}}, "r²SCAN+rVV10": {"°C": [100, 150, 200, 250, 300, 350, 400], "Zr in a cycle": [0, 0, 0.012, 0.012, 0.11, 1.2, 2.1], "Al in a cycle": [0, 0, 0.034, 0.036, 0.35, 5.7, 53], "Zr from the precursor alone": [0, 0, 0, 0, 0, 0, 0], "atoms from Al(CH3)3 alone, in one dose after a long exposure of the clean face": [0, 0, 0, 0.02, 0.62, 6.8, 56], "still_changing_in_the_last_cycle": "125 and 200 to 225 °C", "at_300_°C_where_the_cycles_give_no_growth": {"left_on_each_nm2": {"C2H2*": 6.2, "Al*": 5.6, "Al(CH3)*": 0.67, "C*": 0.21}, "most_limiting_step": "C2H2* → C2H2(g), in the dose and purge of ZrF4. Its barrier on the bare face is 2.78 eV. Made ten times faster both ways, it raises the growth a few cycles later from 0.11 to 0.58, the most of 21 tried that pile up no residue."}}, "optB88-vdW": {"°C": [100, 150, 200, 250, 300, 350, 400], "Zr in a cycle": [0, 0.0085, 0, 0.14, 0.048, 0.046, 0.39], "Al in a cycle": [-0.02, -0.02, -0.037, 0.11, 0.075, 0.089, 0.79], "Zr from the precursor alone": [0, 0, 0, 0, 0, 0, 0], "where_the_film_loses_almost_only_Al,_which_can't_last": "50, 125 and 200 °C", "at_250_°C_where_the_cycles_give_no_growth": {"left_on_each_nm2": {"CH2*": 5.2, "C2H2*": 1.6, "C*": 1.1}, "most_limiting_step": "C2H2* → C2H2(g), in the dose and purge of Al(CH3)3. Its barrier on the bare face is 2.47 eV. Made ten times faster both ways, it raises the growth a few cycles later from 0.14 to 0.49, the most of 21 tried that pile up no residue."}}, "RPBE": {"°C": [100, 150, 200, 250, 300, 350, 400], "Zr in a cycle": [0, 0, 0, 0, 0, 0.2, 2.9], "Al in a cycle": [-0.0058, -0.024, -0.03, 0, 0.0061, 0.49, 9.7], "Zr from the precursor alone": [0, 0, 0, 0, 0, 0, -0.0086], "atoms from Al(CH3)3 alone, in one dose after a long exposure of the clean face": [0, 0, -0.019, 0, 0, 0, 3.2], "still_changing_in_the_last_cycle": "175 and 225 °C", "where_the_film_loses_almost_only_Al,_which_can't_last": "50 to 150 and 200 °C", "at_325_°C_where_the_cycles_give_no_growth": {"left_on_each_nm2": {}, "most_limiting_step": "CH3* → CH3(g), in the dose and purge of Al(CH3)3. Its barrier on the bare face is 1.84 eV. Made ten times faster both ways, it raises the growth a few cycles later from 0.011 to 1.9, the most of 25 tried that pile up no residue."}}, "rev-vdW-DF2, if every adsorbate crowds every other": {"50 °C": "no growth of ZrAl3", "75 °C": "no growth of ZrAl3, with solid ZrC favoured", "100 to 150 °C": "no growth of ZrAl3", "175 to 400 °C": "no growth of ZrAl3, with solid ZrC favoured", "425 °C": "self-limited growth, with solid ZrC favoured", "450 °C": "self-limited growth", "475 to 625 °C": "self-limited growth; a dose converts or removes nearly all of the main solid within reach, so the amounts may depend on that assumed depth", "650 °C": "the cycles deposit an excess of the co-reactant's metal, off the film's composition; a dose converts or removes nearly all of the main solid within reach, so the amounts may depend on that assumed depth; the co-reactant by itself, from the clean face, goes on depositing its own metal"}, "rev-vdW-DF2, if a metal atom can join or leave the film with one halogen, as at a kink": {"50 °C": "self-limited growth, off the film's composition, with solid ZrC favoured", "75 to 100 °C": "self-limited growth, off the film's composition, with solid ZrH2 favoured", "125 to 275 °C": "no growth of ZrAl3, with solid ZrC favoured", "300 °C": "self-limited growth, with solid ZrC favoured; a dose converts or removes nearly all of the main solid within reach, so the amounts may depend on that assumed depth", "325 to 425 °C": "self-limited growth, with solid C favoured; a dose converts or removes nearly all of the main solid within reach, so the amounts may depend on that assumed depth", "450 to 475 °C": "self-limited growth; a dose converts or removes nearly all of the main solid within reach, so the amounts may depend on that assumed depth", "500 to 650 °C": "the cycles deposit an excess of the co-reactant's metal, off the film's composition; a dose converts or removes nearly all of the main solid within reach, so the amounts may depend on that assumed depth; the co-reactant by itself, from the clean face, goes on depositing its own metal"}}, "one_simulated_cycle": {"about": "Cycle 4 of rev-vdW-DF2's simulation at 375 °C, on each nm². Only the largest amounts are given.", "doses": [{"dose": "ZrF4", "gases_given_off_less_taken_up": {"AlF(g)": 2.1, "ZrF4(g)": -0.57, "H2(g)": 0.056, "AlF3(g)": 0.02, "C2H2(g)": 0.018}, "left_after_its_purge": {"C*": 2.3, "C2*": 2.3, "F*": 0.16, "Al*": 0.057}, "change_in_solids": {"ZrAl2(s)": 0.94, "ZrAl3(s)": -0.46, "Zr2Al3(s)": 0.044, "Al(s)": -0.025}}, {"dose": "Al(CH3)3", "gases_given_off_less_taken_up": {"Al(CH3)3(g)": -240, "AlH(CH3)2(g)": 240, "H2(g)": 120, "C2H2(g)": 120, "CH3(g)": 11, "CH4(g)": 1.2, "C2H4(g)": 0.18}, "left_after_its_purge": {"C2*": 3.9, "Al*": 2.8, "C*": 2.6, "C2H2*": 0.063}, "change_in_solids": {"ZrAl3(s)": 1.0, "ZrAl2(s)": -0.94, "Zr2Al3(s)": -0.044, "Al(s)": 0.029}}, {"dose": "H2", "gases_given_off_less_taken_up": {"H2(g)": -3.1, "C2H4(g)": 1.2, "C2H2(g)": 0.62, "CH4(g)": 0.026}, "left_after_its_purge": {"Al*": 2.8, "C2*": 2.2, "C*": 2.2, "CH*": 0.13}, "change_in_solids": {}}]}, "simulated_window_up_to_400_°C": {"rev-vdW-DF2": "none", "r²SCAN+rVV10": "none", "optB88-vdW": "none", "RPBE": "350 °C", "agreement": "The functionals disagree on whether there is one.", "rev-vdW-DF2, if every adsorbate crowds every other": "none", "rev-vdW-DF2, if a metal atom can join or leave the film with one halogen, as at a kink": "none", "self-limited growth, without the window's other conditions": {"rev-vdW-DF2": "325 to 400 °C", "r²SCAN+rVV10": "none", "optB88-vdW": "275 and 400 °C", "RPBE": "350 °C"}}}